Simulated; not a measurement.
{"material": "Sb(0001) on SiC(11−20) (4H structure)", "family": "metal films on covalent crystals", "design": {"metal": "Sb(0001)", "substrate": "4H-SiC(11-20)"}, "interface": "Sb(0001) on SiC(11−20) (4H structure)", "metal_structure": "α-arsenic", "model": "A clean film on a clean face, at 0 K. It is strained to a common cell with at least six of its atoms to a layer, and never to a smaller one or a multiple of that, even where the two lattices match, so it usually meets the face at many different sites. The work of adhesion is the work to part them, or twice the metal's surface energy if that is less. The contact angle follows from it by the Young–Dupré equation.", "method": "r²SCAN+rVV10 with PAW at 450 eV, in the DFT code. The learned potential PET-MAD searched for the face's reconstruction and the film's placing, and DFT relaxed the lowest that it found, with the ceramic's lower half held and the film's outer layers rigid. There is no dipole correction. Each material's crystal and surface energy, and an insulator's band edges, were calculated once beforehand, and aren't among this design's timed runs.", "check_against_measurements": {"summary": "This method failed its check. The work of adhesion was compared with published wetting, mostly read at second hand. Nearly all is of liquid drops, whose works were divided by 0.78, the median ratio of the liquids' measured tensions to the calculated surface energies. On 27 pairs, changes were 0.65 J/m² off, where 0.45 was allowed and predicting none gives 0.61, and the values were 0.7 J/m² too high on average, perhaps because the measured faces were oxidised. Changes of metal on one crystal were 0.44 off, against 0.70, and changes of crystal 0.92, against 0.36. The angle was not scored, and the height and the barrier are unchecked. Only six of the listed crystals were compared, and no film of Sb, Bi or a compound.", "properties": {}}, "known_limit": "The work to part is the strained film's, while the metal's surface energy is the unstrained one. The contact angle, the cap on the work of adhesion and any interface energy therefore mix the two, and may be biased where the strain changes the film's area by over 5%, as it does in this cell. The size of that bias wasn't calculated.", "work_of_adhesion_J_per_m2": 0.6, "work_to_part_J_per_m2": 0.84, "work_to_part_before_sides_relax_J_per_m2": 1.35, "work_to_part_by_PET_MAD_J_per_m2": 0.51, "given_back_as_sides_relax_J_per_m2": {"film": 0.22, "ceramic": 0.29}, "contact_angle_degrees": 0, "metal_surface_energy_J_per_m2": 0.3, "ceramic_surface_energy_mean_of_both_faces_J_per_m2": 3.26, "first_layer_above_highest_ceramic_atom_angstrom": 2.14, "first_layer_to_nearest_ceramic_atom": {"Sb–Si": {"least_angstrom": 2.66, "mean_angstrom": 2.73, "film_atoms": 7, "film_atoms_near_the_least": 7, "near_means_within_angstrom": 0.35}, "Sb–C": {"least_angstrom": 2.3, "mean_angstrom": 2.85, "film_atoms": 7, "film_atoms_near_the_least": 2, "near_means_within_angstrom": 0.35}}, "in_the_top_angstrom_of_a_cell_of_the_bare_face": "4 C and 4 Si", "area_angstrom2": 107.2, "film_principal_strains": [0.0152, -0.0698], "angle_as_laid_between_film_shortest_in_plane_bond_and_face_shortest_repeat_degrees": 20.7, "k_mesh": [3, 3, 1], "electron_barrier_with_HSE06_edges_eV": 1.53, "ceramic_HSE06_gap_on_its_mesh_eV": 3.14, "barrier_range_over_the_middle_atoms_eV": 0.22, "barrier_definition": "The bulk's HSE06 conduction edge, lined up on the electrostatic potential at the slab's middle atoms, less the slab's r²SCAN+rVV10 Fermi level. The range is the span of those atoms' line-ups. That span is between single sites of a thin, relaxed slab, and isn't the mean's error. In 173 test designs the innermost atoms alone moved the mean by at most about 0.25 eV.", "bulk_HSE06_and_r2SCAN_edges_seconds_on_16_CPUs": 20, "crystals": ["SiC is indexed in P63mc, with a = 3.075 Å, c = 10.067 Å, as DFT relaxed it. It started from the Materials Project's entry mp-11714, which PET-MAD relaxed first.", "Sb is indexed in R-3m, with a = 4.328 Å, c = 11.344 Å, as DFT relaxed it. It started from the Crystallography Open Database's entry 9009655, which PET-MAD relaxed first."], "structure_relaxed_by_PET_MAD": {"cell_angstrom": [[-10.651, 0.0, 0.0], [-5.326, -10.067, 0.0], [0.0, 0.0, 30.409]], "elements": ["Si", "Si", "Si", "Si", "Si", "Si", "Si", "Si", "C", "C", "C", "C", "C", "C", "C", "C", "Si", "Si", "Si", "Si", "Si", "Si", "Si", "Si", "C", "C", "C", "C", "C", "C", "C", "C", "Si", "Si", "Si", "Si", "Si", "Si", "Si", "Si", "C", "C", "C", "C", "C", "C", "C", "C", "Si", "Si", "Si", "Si", "Si", "Si", "C", "C", "C", "C", "C", "C", "Si", "Si", "C", "C", "Si", "Si", "Si", "Si", "Si", "Si", "Si", "Si", "C", "C", "C", "C", "C", "C", "C", "C", "Si", "Si", "Si", "Si", "C", "C", "C", "C", "Si", "Si", "Si", "Si", "C", "C", "C", "C", "Sb", "Sb", "Sb", "Sb", "Sb", "Sb", "Sb", "Sb", "Sb", "Sb", "Sb", "Sb", "Sb", "Sb", "Sb", "Sb", "Sb", "Sb", "Sb", "Sb", "Sb", "Sb", "Sb", "Sb", "Sb", "Sb", "Sb", "Sb", "Sb", "Sb", "Sb", "Sb", "Sb", "Sb", "Sb", "Sb", "Sb", "Sb", "Sb", "Sb", "Sb", "Sb"], "positions_angstrom": [[-8.155, -0.104, 5.727], [-2.83, -0.104, 5.727], [-7.819, -5.138, 5.728], [-13.144, -5.138, 5.728], [-6.4, -2.604, 5.771], [-11.726, -2.604, 5.771], [-9.574, -7.636, 5.772], [-4.248, -7.636, 5.772], [-7.981, -1.846, 5.5], [-2.655, -1.846, 5.5], [-7.993, -6.879, 5.5], [-13.319, -6.879, 5.5], [-6.244, -4.338, 5.589], [-11.57, -4.338, 5.589], [-9.731, -9.37, 5.589], [-15.056, -9.37, 5.589], [-5.33, -10.048, 7.027], [-10.656, -10.048, 7.027], [-10.645, -5.015, 7.027], [-5.32, -5.015, 7.027], [-8.868, -2.502, 6.996], [-3.543, -2.502, 6.996], [-7.107, -7.535, 6.996], [-12.432, -7.535, 6.996], [-10.629, -1.859, 7.049], [-5.304, -1.859, 7.049], [-10.671, -6.892, 7.049], [-5.346, -6.892, 7.049], [-8.89, -4.386, 7.034], [-3.564, -4.386, 7.034], [-7.086, -9.419, 7.034], [-12.411, -9.419, 7.034], [-7.988, -0.0, 8.603], [-2.663, -0.0, 8.603], [-7.988, -5.033, 8.603], [-2.663, -5.033, 8.603], [-6.213, -2.517, 8.603], [-11.539, -2.517, 8.603], [-9.764, -7.55, 8.603], [-4.438, -7.55, 8.603], [-7.988, -1.887, 8.603], [-2.663, -1.887, 8.603], [-7.988, -6.92, 8.603], [-13.314, -6.92, 8.603], [-6.213, -4.41, 8.603], [-11.539, -4.41, 8.603], [-9.764, -9.443, 8.603], [-15.089, -9.443, 8.603], [0.002, 0.015, 10.15], [-5.335, 0.004, 10.137], [-10.641, -5.033, 10.121], [-5.328, -5.039, 10.148], [-8.874, -2.515, 10.138], [-3.556, -2.523, 10.117], [-10.646, -1.874, 10.144], [-5.332, -1.891, 10.146], [-10.658, -6.918, 10.132], [-5.318, -6.929, 10.15], [-8.87, -4.404, 10.141], [-3.549, -4.414, 10.118], [-7.095, -7.548, 10.132], [-12.432, -7.561, 10.141], [-7.102, -9.438, 10.129], [-12.442, -9.452, 10.136], [-13.311, -10.061, 11.728], [-8.004, -10.036, 11.688], [-7.99, -5.025, 11.704], [-2.639, -5.043, 11.665], [-6.219, -2.523, 11.719], [-11.536, -2.496, 11.683], [-9.774, -7.529, 11.704], [-4.449, -7.558, 11.747], [-7.988, -1.886, 11.7], [-2.642, -1.854, 11.682], [-8.012, -6.896, 11.672], [-13.324, -6.923, 11.716], [-6.227, -4.406, 11.729], [-11.543, -4.371, 11.646], [-9.761, -9.42, 11.676], [-15.092, -9.453, 11.74], [-0.144, 0.002, 13.207], [-5.395, -0.071, 13.112], [-10.629, -5.056, 13.102], [-5.182, -5.133, 13.138], [-10.651, -1.861, 13.254], [-5.329, -1.88, 13.219], [-10.647, -6.848, 13.185], [-5.358, -6.918, 13.217], [-8.901, -2.537, 13.188], [-3.735, -2.633, 12.946], [-7.021, -7.589, 13.087], [-12.282, -7.637, 13.114], [-8.924, -4.388, 13.216], [-3.545, -4.371, 13.072], [-7.144, -9.379, 13.161], [-12.363, -9.427, 13.155], [-23.508, -11.786, 15.374], [-16.705, -13.204, 15.052], [-20.82, -14.623, 15.738], [-28.354, -17.389, 15.808], [-24.394, -15.987, 15.084], [-21.131, -19.072, 15.689], [-19.799, -9.928, 15.331], [-23.203, -14.147, 17.102], [-26.543, -15.649, 17.059], [-19.992, -16.903, 17.35], [-22.124, -9.731, 17.107], [-23.572, -18.36, 17.032], [-15.233, -11.464, 17.023], [-19.079, -12.471, 16.617], [-14.076, -9.225, 19.617], [-17.88, -10.663, 19.617], [-21.684, -12.101, 19.617], [-18.641, -14.977, 19.617], [-25.488, -13.539, 19.617], [-22.445, -16.416, 19.617], [-26.249, -17.854, 19.617], [-23.967, -11.622, 21.127], [-17.12, -13.06, 21.127], [-20.924, -14.498, 21.127], [-28.531, -17.374, 21.127], [-24.727, -15.936, 21.127], [-21.684, -18.812, 21.127], [-20.163, -10.184, 21.127], [-23.206, -14.019, 23.398], [-27.01, -15.457, 23.398], [-20.163, -16.895, 23.398], [-22.445, -9.704, 23.398], [-23.967, -18.333, 23.398], [-15.598, -11.143, 23.398], [-19.402, -12.581, 23.398], [-14.076, -9.225, 24.909], [-17.88, -10.663, 24.909], [-21.684, -12.101, 24.909], [-18.641, -14.977, 24.909], [-25.488, -13.539, 24.909], [-22.445, -16.416, 24.909], [-26.249, -17.854, 24.909]]}, "structure_relaxed_by_DFT": {"cell_angstrom": [[-10.651, 0.0, 0.0], [-5.326, -10.067, 0.0], [0.0, 0.0, 30.409]], "elements": ["Si", "Si", "Si", "Si", "Si", "Si", "Si", "Si", "C", "C", "C", "C", "C", "C", "C", "C", "Si", "Si", "Si", "Si", "Si", "Si", "Si", "Si", "C", "C", "C", "C", "C", "C", "C", "C", "Si", "Si", "Si", "Si", "Si", "Si", "Si", "Si", "C", "C", "C", "C", "C", "C", "C", "C", "Si", "Si", "Si", "Si", "Si", "Si", "C", "C", "C", "C", "C", "C", "Si", "Si", "C", "C", "Si", "Si", "Si", "Si", "Si", "Si", "Si", "Si", "C", "C", "C", "C", "C", "C", "C", "C", "Si", "Si", "Si", "Si", "C", "C", "C", "C", "Si", "Si", "Si", "Si", "C", "C", "C", "C", "Sb", "Sb", "Sb", "Sb", "Sb", "Sb", "Sb", "Sb", "Sb", "Sb", "Sb", "Sb", "Sb", "Sb", "Sb", "Sb", "Sb", "Sb", "Sb", "Sb", "Sb", "Sb", "Sb", "Sb", "Sb", "Sb", "Sb", "Sb", "Sb", "Sb", "Sb", "Sb", "Sb", "Sb", "Sb", "Sb", "Sb", "Sb", "Sb", "Sb", "Sb", "Sb"], "positions_angstrom": [[-8.155, -0.104, 5.727], [-2.83, -0.104, 5.727], [-7.819, -5.138, 5.728], [-13.144, -5.138, 5.728], [-6.4, -2.604, 5.771], [-11.726, -2.604, 5.771], [-9.574, -7.636, 5.772], [-4.248, -7.636, 5.772], [-7.981, -1.846, 5.5], [-2.655, -1.846, 5.5], [-7.993, -6.879, 5.5], [-13.319, -6.879, 5.5], [-6.244, -4.338, 5.589], [-11.57, -4.338, 5.589], [-9.731, -9.37, 5.589], [-15.056, -9.37, 5.589], [-5.33, -10.048, 7.027], [-10.656, -10.048, 7.027], [-10.645, -5.015, 7.027], [-5.32, -5.015, 7.027], [-8.868, -2.502, 6.996], [-3.543, -2.502, 6.996], [-7.107, -7.535, 6.996], [-12.432, -7.535, 6.996], [-10.629, -1.859, 7.049], [-5.304, -1.859, 7.049], [-10.671, -6.892, 7.049], [-5.346, -6.892, 7.049], [-8.89, -4.386, 7.034], [-3.564, -4.386, 7.034], [-7.086, -9.419, 7.034], [-12.411, -9.419, 7.034], [-7.988, -0.0, 8.603], [-2.663, -0.0, 8.603], [-7.988, -5.033, 8.603], [-2.663, -5.033, 8.603], [-6.213, -2.517, 8.603], [-11.539, -2.517, 8.603], [-9.764, -7.55, 8.603], [-4.438, -7.55, 8.603], [-7.988, -1.887, 8.603], [-2.663, -1.887, 8.603], [-7.988, -6.92, 8.603], [-13.314, -6.92, 8.603], [-6.213, -4.41, 8.603], [-11.539, -4.41, 8.603], [-9.764, -9.443, 8.603], [-15.089, -9.443, 8.603], [0.005, 0.014, 10.152], [-5.339, 0.004, 10.133], [-10.644, -5.033, 10.114], [-5.327, -5.042, 10.148], [-8.875, -2.509, 10.132], [-3.556, -2.52, 10.119], [-10.645, -1.87, 10.138], [-5.332, -1.891, 10.142], [-10.659, -6.916, 10.133], [-5.314, -6.929, 10.151], [-8.875, -4.398, 10.13], [-3.554, -4.412, 10.112], [-7.093, -7.545, 10.126], [-12.433, -7.559, 10.141], [-7.098, -9.433, 10.126], [-12.443, -9.448, 10.135], [-13.314, -10.064, 11.727], [-8.013, -10.03, 11.676], [-7.99, -5.026, 11.682], [-2.638, -5.042, 11.652], [-6.222, -2.532, 11.714], [-11.54, -2.493, 11.673], [-9.768, -7.522, 11.702], [-4.441, -7.562, 11.751], [-7.988, -1.885, 11.682], [-2.644, -1.845, 11.672], [-8.01, -6.893, 11.653], [-13.314, -6.925, 11.713], [-6.228, -4.414, 11.726], [-11.551, -4.369, 11.621], [-9.767, -9.414, 11.667], [-15.097, -9.455, 11.741], [-0.148, -0.008, 13.212], [-5.394, -0.08, 13.097], [-10.648, -5.032, 13.082], [-5.178, -5.131, 13.143], [-10.65, -1.87, 13.24], [-5.333, -1.888, 13.202], [-10.638, -6.838, 13.196], [-5.344, -6.926, 13.229], [-8.898, -2.539, 13.166], [-3.718, -2.623, 12.957], [-7.021, -7.564, 13.078], [-12.283, -7.634, 13.126], [-8.918, -4.392, 13.193], [-3.546, -4.364, 13.05], [-7.16, -9.371, 13.158], [-12.366, -9.429, 13.163], [-23.556, -11.718, 15.32], [-16.727, -13.223, 14.998], [-20.845, -14.597, 15.719], [-28.333, -17.366, 15.802], [-24.414, -15.973, 14.968], [-21.122, -19.04, 15.621], [-19.72, -9.913, 15.221], [-23.259, -14.08, 16.988], [-26.491, -15.593, 16.966], [-20.007, -16.892, 17.288], [-22.095, -9.746, 17.029], [-23.57, -18.351, 16.961], [-15.3, -11.45, 16.953], [-19.077, -12.477, 16.525], [-14.081, -9.233, 19.505], [-17.885, -10.671, 19.505], [-21.688, -12.109, 19.505], [-18.645, -14.985, 19.505], [-25.492, -13.547, 19.505], [-22.449, -16.424, 19.505], [-26.253, -17.862, 19.505], [-23.971, -11.63, 21.015], [-17.124, -13.068, 21.015], [-20.928, -14.506, 21.015], [-28.536, -17.382, 21.015], [-24.732, -15.944, 21.015], [-21.689, -18.82, 21.015], [-20.167, -10.192, 21.015], [-23.21, -14.027, 23.286], [-27.014, -15.465, 23.286], [-20.167, -16.903, 23.286], [-22.449, -9.712, 23.286], [-23.971, -18.341, 23.286], [-15.602, -11.151, 23.286], [-19.406, -12.589, 23.286], [-14.081, -9.233, 24.796], [-17.885, -10.671, 24.796], [-21.688, -12.109, 24.796], [-18.645, -14.985, 24.796], [-25.492, -13.547, 24.796], [-22.449, -16.424, 24.796], [-26.253, -17.862, 24.796]]}, "work_of_adhesion_is_capped": "The calculated work to part is larger than the metal's own work of cohesion, so the work of adhesion is the latter. The work to part is the interface's, and a margin of under about 0.1 J/m² doesn't settle which would break first.", "run_times": ["search of a film's placings with PET-MAD (138 atoms): 167 s on 16 vCPUs (AMD EPYC).", "r²SCAN+rVV10 relaxation of a slab, 5 runs (42 to 138 atoms): 26 to 446 s each on 16 vCPUs (AMD EPYC, Intel Xeon).", "r²SCAN+rVV10 levels of a slab (138 atoms): 199 s on 16 vCPUs (Intel Xeon)."]}